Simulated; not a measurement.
{"formula": "FeSiB", "space_group": "C2/m", "property": "orbital make-up of the electronic states", "method": {"name": "r²SCAN, with Löwdin's projections of the states", "program": "our DFT code", "known_error": "In our tests on 61 crystals, our DFT code and VASP agreed within 0.05 eV on a centre and 1 point on a share nine times in ten, but another choice of orbitals often changes a share by 10 to 60% of itself, and typically moves a centre by 0.1 eV, or by 0.3 for an early metal's d and 0.7 for a metal's p."}, "notes": ["Our DFT code projects the states on free atoms' orbitals, made orthogonal by Löwdin's method, and our own script averages over energy, so counts and shares are approximate.", "A shell's centre is the mean energy of the middle 80% of its filled states, over all its element's atoms, and its marks are the means around their 10% and 90% points. Its count includes its share of the bonds, so a formally empty shell has one too.", "Energies are from the Fermi level, and states are counted down to −12 eV, or −17 for Si 3p and B 2p. A shell may have gaps between its marks, so its centre is a mean and needn't be a level. Weight in a distant band can pull a mark far out, and the centre too.", "Densities of states are of both spins, and are converged to about 5%, except beside narrow peaks and in dips. Those at the Fermi level are averaged over about 0.1 eV, so beside a steep edge they take in its tail.", "The rest of the states lies in shells that aren't named, such as most elements' outer s, or in no orbital, as between the atoms. Most metals' empty p shells aren't projected on, so their neighbours' counts and shares take in part of that weight.", "The remaining notes are on the crystal's structure and ground state.", "r²SCAN puts the magnetic metals Cr, Fe and Co too low in energy beside many of their compounds, so one that has been made can seem unstable, most of all where that element is among its competing phases.", "r²SCAN can give a metal moments that are too large, or that the real one lacks, and can choose the wrong order."], "values": {"filled_shells": {"Fe 3d": {"electrons_per_atom": 6.9, "centre_eV": -2.98, "lower_mark_eV": -5.7, "upper_mark_eV": -1.4}, "Si 3p": {"electrons_per_atom": 2.6, "centre_eV": -5.6, "lower_mark_eV": -10.9, "upper_mark_eV": -2.0}, "B 2p": {"electrons_per_atom": 2.7, "centre_eV": -5.15, "lower_mark_eV": -10.1, "upper_mark_eV": -2.0}}, "states_at_the_fermi_level_per_eV_per_atom": 0.092, "mean_states_per_eV_per_atom_in_ranges_from_the_fermi_level": {"−1.5 to 0 eV": 0.28, "−0.3 to 0 eV": 0.055, "0 to 0.3 eV": 0.15, "0 to 1.5 eV": 0.5}, "shares_at_the_fermi_level_percent": {"Fe 3d": 73, "B 2p": 11, "Si 3p": 8, "the rest": 8}, "states_at_the_fermi_level_per_eV_per_atom_of_its_element": {"Fe 3d": 0.2, "Si 3p": 0.022, "B 2p": 0.03}}, "structure": {"cell": {"a": 7.061, "b": 3.176, "c": 5.625, "beta": 108.1}, "sites": [["Fe", "4i", 0.2298, 0, 0.3133], ["Si", "4i", 0.1142, 0, 0.8685], ["B", "4i", 0.4597, 0, 0.6346]], "relaxed_in": "r²SCAN", "starting_structure": "a calculated one from the Alexandria database"}, "ground_state": {"method": "r²SCAN", "program": "our DFT code", "energy_above_hull_meV_per_atom": 58, "magnetic_order": "antiferromagnetic"}, "notes_on_the_results": {"notes": ["Within 1.5 eV of the Fermi level the density of states, per eV and atom and averaged over about 0.1 eV, is highest (0.87) at the lower end of that range. Within 1.5 eV of the Fermi level it is lowest (0.052) at −0.20 eV."]}, "run_times": {"this_property": ["Our DFT code, r²SCAN single point with density of states (12 atoms, 864 k-points, 4,840-point k-mesh for the density of states, spin-polarised): 72 s on 16 vCPUs (AMD EPYC)."]}}